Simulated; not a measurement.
{"formula": "Y2Cu3Zn5", "space_group": "P-4m2", "property": "optical response and colour of a metal", "method": {"name": "r²SCAN", "program": "dft", "known_error": "In our tests on 21 metals, its reflectance near 633 nm missed the measured one by 4 percentage points in the median, but by 19 to 28 in copper, TiN and AuAl₂, and in an earlier test by 38 in VN."}, "notes": ["The spectrum is that of independent particles, without local fields or spin–orbit coupling. The free electrons' damping isn't calculated, but taken as 0.1 eV. The transitions between bands are smeared by 0.1 eV, and their lifetimes, which would smooth peaks and dips, are left out.", "A reflectance is a flat surface's at normal incidence, and the colour is that of its mirror reflection in daylight. They and ε are means over polarisations. The film is free-standing and has that mean ε, and the sunlight is AM1.5G. The sphere is far smaller than the wavelength, and a value for a range is a mean over photon energy.", "r²SCAN puts the filled d bands of Cu too high, so any transitions from them begin too low, in a true metal by some tenths of an eV.", "The lowest plasmon is taken as the first energy at which ε₁ rises through zero with an ε₂ under 2, or under 5 if that zero is sharp. The strongest peak of energy loss can lie far higher. Over 8 eV ε₁ often grazes zero, so the plasmon can be many eV wide, and another zero could have counted. Its energy hasn't been tested against measurement."], "structure": {"cell": {"a": 3.968, "c": 10.725}, "sites": [["Y", "2g", 0, 0.5, 0.239], ["Cu", "1a", 0, 0, 0], ["Cu", "2g", 0, 0.5, 0.8674], ["Zn", "1b", 0.5, 0.5, 0], ["Zn", "1c", 0.5, 0.5, 0.5], ["Zn", "1d", 0, 0, 0.5], ["Zn", "2g", 0, 0.5, 0.6448]], "relaxed_in": "r²SCAN", "starting_structure": "a calculated one from the Alexandria database"}, "values": {"unscreened_plasma_energy_of_free_electrons_eV": 5.86, "least_unscreened_plasma_energy_over_polarisations_eV": 3.97, "polarisation_of_plasmon_and_onset": "across c", "lowest_plasmon_eV": 12.88, "interband_onset_eV": null, "reflectance_percent": {"450 nm": 44, "550 nm": 70, "633 nm": 78, "650 nm": 79}, "permittivity_at_633_nm": {"ε1": -14, "ε2": 8.1}, "interband_ε2": {"0.5 eV": 117, "0.75 eV": 68, "1 eV": 34, "1.25 eV": 20, "1.5 eV": 13, "2 eV": 7.4, "3 eV": 7.4, "5 eV": 6.8}, "plasmonic_quality_−ε1/ε2_at_633_nm": 1.7, "colour_CIELAB": {"L*": 87, "a*": -1, "b*": 23, "C*": 23}, "sunlight_absorbed_by_an_opaque_piece_percent": 25, "daylight_through_a_10_nm_film_percent": 45, "width_of_hyperbolic_range_eV": 0.0, "absorption_of_a_small_sphere_in_water_um2_per_um3": {"400 to 700 nm": 29, "700 to 1350 nm": 2.5}, "mean_interband_ε2_from_800_to_2500_nm": 44}, "ground_state": {"method": "r²SCAN", "program": "dft", "energy_above_hull_meV_per_atom": 80, "magnetic_order": "none"}, "notes_on_the_results": {"notes": ["The free electrons' plasma energy is 5.86 eV (6.6 across c and 4.0 along c). The plasmon is given for light polarised across c, where the crystal conducts best. With the transitions between bands, the lowest plasmon lies at 12.88 eV, where that polarisation's ε₁ rises through zero and ε₂, with the free electrons' part, is 0.64.", "Up to 8 eV, the mean ε₂ of the transitions between bands has a local peak of 9.9 at 3.9 eV. For light polarised across c, the ε₂ of the transitions between bands is already over 1 at 0.3 eV, the lowest energy that is looked at, so no onset is given. A clear window, in which it stays under 1 just above the plasmon, is looked for only where the plasmon lies under 5 eV.", "At 633 nm, depending on the polarisation, it reflects 79% across c and 75% along c, a contrast of 4 points.", "Between 0.5 and 5 eV, a small sphere of it in water absorbs with its most prominent peak at 2.60 eV, where its cross-section for each volume is 46 μm² per μm³ and ε is −4.5 + 5.4i for the polarisation that absorbs most. By 5 eV that cross-section has risen further, to 81. The sphere's plasmon needs ε₁ near −3.5 and a small ε₂.", "From 2.68 eV to 3.99 eV, ε₁ is negative for one polarisation and positive for another. But to count as hyperbolic it has to be larger in size than ε₂ in both, and no such range is 0.05 eV wide. Within that stretch it comes nearest at 3.12 eV, where ε is −1.6 + 6.9i across c and 1.3 + 9.1i along c."]}, "run_times": {"this_property": ["r²SCAN single point with independent-particle optics (10 atoms, 384 k-points, 192-point k-mesh for the optics, 135 bands, k·p interpolation between the k-points): 2.9 min on 4 vCPUs (Intel Xeon)."]}}